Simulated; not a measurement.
{"formula": "LuNiSi2", "space_group": "Cmcm", "property": "relaxed structure and formation energy", "method": {"name": "r²SCAN", "program": "dft", "known_error": "On alloys and other crystals with few anions or none in our tests, it missed measured formation enthalpies by 0.05 eV per atom and volumes by 1.5% on average. Its competing phases and elements may have used one too. Put on one zero, their energies agreed within 0.13 meV per atom in nine of ten, but about one magnetic run in fifty ended in another state."}, "notes": ["A learned potential took the relaxation's first steps, and DFT finished it. No distortion of lower symmetry was looked for, except any that an order of spins or orbitals brings, so the crystal may be unstable against one.", "The hull is built from a list of measured and predicted phases of these elements, in the same method. Most of those were relaxed by a learned potential and then loosely by DFT, which in a few left the potential's cell as it was.", "In our tests the cohesive energies of 22 transition metals missed by 0.4 eV per atom on average, and a compound carries its elements' errors in proportion.", "The states at the Fermi level are averaged over about 0.1 eV.", "A label such as Si1 counts that element's sites, in the structure's order.", "The formation energy is relative to hcp Lu (ferromagnetic in r²SCAN, unlike the real metal; the moments lower it by about 25 meV per atom), ferromagnetic fcc Ni and diamond Si."], "caution": "Some of these results are doubtful; see the notes after them.", "structure": {"cell": {"a": 3.861, "b": 16.457, "c": 3.881}, "sites": [["Lu", "4c", 0, 0.105, 0.25], ["Ni", "4c", 0, 0.3251, 0.25], ["Si", "4c", 0, 0.4601, 0.25], ["Si", "4c", 0, 0.7494, 0.25]], "relaxed_in": "r²SCAN", "before_relaxation": {"source": "a calculated one from the Materials Project", "space_group": "Cmcm", "cell": {"a": 3.867, "b": 16.545, "c": 3.853}, "sites": [["Lu", "4c", 0, 0.1054, 0.25], ["Ni", "4c", 0, 0.3258, 0.25], ["Si", "4c", 0, 0.4598, 0.25], ["Si", "4c", 0, 0.75, 0.25]]}}, "values": {"formation_energy_eV_per_atom": -0.815, "energy_above_hull_meV_per_atom": 0, "cohesive_energy_eV_per_atom": 5.39, "band_gap_eV": 0.0, "states_at_fermi_level_per_eV_per_atom": 0.31, "unenhanced_sommerfeld_coefficient_mJ_per_K2_per_mol_of_atoms": 0.74, "density_g_per_cm3": 7.81, "volume_Å3_per_atom": 15.41, "magnetic_order": "none", "dimensions_of_bonding": 3, "is_polar": false, "nearest_neighbours_Å": {"Ni–Si": 2.22, "Lu–Si": 2.94}, "neighbours": {"Lu": "10 Si at 2.94 to 3.08 Å and 4 Ni at 2.97 Å", "Ni": "5 Si (1 at 2.22 and 4 at 2.30 Å) and 4 Lu at 2.97 Å", "Si1": "1 Ni at 2.22 Å, 2 Si at 2.34 Å and 6 Lu (4 at 2.94 and 2 at 3.07 Å)", "Si2": "4 Ni at 2.30 Å, 4 Si at 2.74 Å and 4 Lu (2 at 3.06 and 2 at 3.08 Å) [distorted cuboctahedron]"}, "shortest_distances_of_other_pairs_Å": {"Ni–Ni": 3.69, "Lu–Lu": 3.86}, "lowest_mixture_of_other_formulas": [{"formula": "Lu2Ni3Si5", "space_group": "Ibam", "share_of_atoms": 0.833, "formation_energy_eV_per_atom": -0.765, "structure_is_from": "the Materials Project"}, {"formula": "LuSi", "space_group": "Cmcm", "share_of_atoms": 0.167, "formation_energy_eV_per_atom": -0.848, "structure_is_from": "the Materials Project"}], "energy_above_that_mixture_meV_per_atom": -36}, "notes_on_the_results": {"notes": ["Learned potentials relaxed some other structures of this formula and put them higher, and DFT didn't calculate them, so one may still be lower. The nearest is in space group Immm, and is estimated to lie about 50 meV per atom higher.", "The relaxed crystal is itself among the listed phases, one from the Materials Project, and the Materials Project or the COD lists a sample in its space group.", "No lower state came from starting with parallel or opposed spins."]}, "run_times": {"relaxation_and_ground_state": ["r²SCAN single point, 10 runs (8 atoms): from 11 s (336 k-points, light settings) to 25 s (270 k-points, spin-polarised, light settings) on 4 vCPUs (AMD EPYC), summing to 2.7 min.", "r²SCAN single point, 4 runs (16 atoms, spin-polarised, light settings): from 12 s (160 k-points) to 20 s (192 k-points) on 16 vCPUs (AMD EPYC), summing to 56 s.", "r²SCAN relaxation, 2 runs (8 atoms): 9 s (320 k-points, 5 steps) and 15 s (720 k-points, 4 steps) on 16 vCPUs (AMD EPYC).", "r²SCAN single point with band energies (8 atoms, 360 k-points, bands at 334 k-points): 12 s on 16 vCPUs (AMD EPYC).", "Together these used 35 vCPU-minutes."]}}